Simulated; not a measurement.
{"formula": "Mg2SnGeN4", "space_group": "Pmn2_1", "property": "point defect", "of": {"defect": "Ni on Sn's site"}, "method": {"name": "r²SCAN supercell at one k-point, searched from several starting structures in PBEsol, corrected for its size, and set against HSE06's band edges", "program": "VASP 6.6.1, with our DFT code for the band edges and the permittivity, and pydefect 0.10.1 for the correction", "known_error": "Twenty-nine levels of Ti to Cu, nearly all in tetrahedral semiconductors, were 0.2 eV from measured ones on average, but both in gaps of over 3.5 eV were 0.8 too high; formation energies were 0.5 eV off for Schottky and Frenkel pairs, nearly all in halides, and a like calculation of neutral oxygen vacancies was 0.8 eV off."}, "notes": ["Charges from +2 to −4 were calculated, in a supercell of 64 atoms whose images lie 10.3 Å apart. There, at one mean-value k-point, away from Γ, VASP relaxed 35 defect structures with PBEsol, and then, with r²SCAN, the best at each charge that the defect held. A relaxation stops, often at its first step in the second functional, once it is predicted to gain under 4 meV more in the first or 8 meV in the second, and that gain is counted. One that runs out of steps may have up to 50 meV left. The size correction (after Kumagai and Oba) uses a static permittivity of 7.9 to 9.9 by axis.", "The remaining notes are on the crystal's structure and ground state.", "The gap in r²SCAN is typically 20 to 30% too narrow, by our tests."], "caution": "Some of these results are doubtful; see the notes after them.", "structure": {"cell": {"a": 6.532, "b": 5.856, "c": 5.329}, "sites": [["Mg", "4b", 0.249, 0.1658, 0], ["Sn", "2a", 0, 0.3462, 0.4962], ["Ge", "2a", 0, 0.6665, 0.9935], ["N", "2a", 0, 0.364, 0.1066], ["N", "2a", 0, 0.6693, 0.6445], ["N", "4b", 0.2337, 0.824, 0.1063]], "relaxed_in": "r²SCAN", "starting_structure": "a calculated one from the Alexandria database"}, "values": {"host_band_gap_eV": 2.73, "stable_charges": [2, 1, 0, -1], "transition_levels": [{"charges": "+2/+1", "above_valence_band_eV": 0.32, "below_conduction_band_eV": 2.41}, {"charges": "+1/0", "above_valence_band_eV": 0.64, "below_conduction_band_eV": 2.09}, {"charges": "0/-1", "above_valence_band_eV": 1.45, "below_conduction_band_eV": 1.28}], "formation_energy_with_fermi_level_at_valence_band_top_eV": {"+2": 2.58, "+1": 2.9, "0": 3.55, "-1": 5.0, "-2": 8.02}, "formation_energy_with_fermi_level_in_mid_gap_eV": 3.55, "growth_for_these_energies": {"chemical_potentials_from_elements_at_0_K_eV": {"Ni": -0.42, "Sn": 0.0}, "in_equilibrium_with": ["the phases into which the crystal would decompose, in its place", "elemental Sn", "solid MgSnN₂ from the Materials Project", "solid Mg₃N₂ from the Materials Project", "solid NiSn"]}, "unpaired_electrons": {"+2": null, "+1": null, "0": 4, "-1": 3}, "capture_of_a_carrier": {"charge_before": -1, "captures": "hole", "zero_phonon_line_eV": 1.45, "relaxation_energy_eV": 0.3, "mean_phonon_energy_meV": 68, "huang_rhys_factor": 4.4, "classical_barrier_to_nonradiative_capture_eV": 1.1, "emission_peak_if_radiative_eV": 1.15, "emission_width_at_300_K_eV": 0.36}}, "ground_state": {"method": "r²SCAN", "program": "our DFT code", "energy_above_hull_meV_per_atom": 19, "magnetic_order": "none"}, "notes_on_the_results": {"notes": ["Aligned by the mean electrostatic potential, HSE06's valence-band top lies 0.59 eV below r²SCAN's, and its conduction-band bottom 0.17 eV above r²SCAN's, whose gap is 1.97 eV with the supercell's settings. These values leave out spin–orbit coupling, which hardly changes the ground state's gap. Unless it is said below, a deep level stays put while those edges move, so its depth changes by that edge's shift.", "At a charge of −1, with three unpaired electrons and 67% of the atoms' spin on one Ni, it has 4 N at 1.94 to 2.00 Å, where Sn had 4 N at 2.05 to 2.09 Å. At a charge of 0, with four unpaired electrons and 54% of the atoms' spin on one Ni, it has 4 N at 1.90 to 1.96 Å, where Sn had 4 N at 2.05 to 2.09 Å. At a charge of +1, with three unpaired electrons and 52% of the atoms' spin on one Ni, it has 4 N at 1.86 to 1.93 Å, where Sn had 4 N at 2.05 to 2.09 Å. At a charge of +2, it has 4 N at 1.83 Å, where Sn had 4 N at 2.05 to 2.09 Å.", "By these energies the crystal can't form from N₂ at 1000 K and 1 bar (−1.03 eV for N), so, of the growths that its competing phases allow, the one that needs the least of that gas is taken, whether or not it is the best. These energies put the crystal 19 meV per atom above its competing phases of other formulas, which is within the functional's error, so it is taken as level with them, which narrows the chemical potentials' range or fixes them.", "At a charge of −1 the defect can capture a hole from the valence-band top, which frees 1.45 eV. The atoms then move, by 0.7 amu^½ Å in mass-weighted distance, and give 0.30 eV to phonons, so the emission peaks at 1.15 eV. Of that relaxation, 0.16 eV is the correction for the cell's size, mostly for the ions' polarisation beyond it. The motion and its forces are only those within the cell. By the forces that set off that motion, the phonons' mean energy is 68 meV, and so the Huang–Rhys factor is 4.4. That makes the band 0.34 eV wide at half its height in the cold, and 0.36 eV at 300 K. The two states' parabolas cross 1.1 eV up, which is the classical barrier to capture without light. Any error in HSE06's gap passes into these energies. Stiff modes rule the phonons' mean energy, so the Huang–Rhys factor is a lower bound. This isn't the light of a transition within Ni's own d or f shells, which wasn't calculated. The hole is taken from its band's edge, though by this method it first traps itself in this crystal, by perhaps 0.19 eV, which would lower the zero-phonon line by as much. In our tests in GaN, this method's emission peaks were 0.15 to 0.9 eV too low.", "Where Ni has a partly filled d or f shell, its levels are less sure, since r²SCAN misplaces such a shell. The spin isn't settled, since with two unpaired electrons the charge of +2 lies only about 0.10 eV higher than with none; and with one unpaired electron the charge of +1 lies only about 0.01 eV higher than with three.", "With the Fermi level at the valence-band top, the formation energy is 18.05 eV at a charge of −4. By these runs that charge is never stable, and in a larger cell the defect may not keep it.", "The level (+2/+1) lies inside r²SCAN's own valence band, and would leave the gap if it moved with that edge to HSE06's. By this method, the last hole at a charge of +2 is bound hardly more deeply, if at all, than one that traps itself in the perfect crystal, which gains perhaps 0.19 eV with its self-interaction avoided. So it may belong or pass to the host, and that charge may not be stable. Only the nearest neighbours are listed, so longer bonds may be left out. HSE06 often makes so wide a gap too narrow, by a few tenths of an eV or, in the widest, by over 2 eV, so levels may lie further from one edge or both than is given, and one just inside the true gap may be missed. The edges' error also passes into the formation energies of charged states, and of those with a shallow or localised carrier."]}, "run_times": {"this_property": ["Our DFT code, r²SCAN single point (16 atoms, 48 k-points): 11 s on 4 vCPUs (AMD EPYC).", "Our DFT code, HSE06 single point with band energies (16 atoms, 54 k-points, bands at 2 k-points): 1.7 min on 16 vCPUs (AMD EPYC).", "Our DFT code, r²SCAN single point with band energies (16 atoms, 108 k-points, bands at 4 k-points): 14 s on 4 vCPUs (AMD EPYC).", "Our DFT code, r²SCAN DFPT Γ-point phonons, permittivity and Born charges with their ground state (16 atoms, 72 k-points, further k-points of its own for the field's response): 74 s on 16 vCPUs (AMD EPYC).", "pydefect, finite-size charge corrections, 40 runs: 2 to 4 s each on 4 vCPUs (Intel Xeon), summing to 89 s.", "Its runs, timed or not, include those on the perfect crystal, and any on an element, but not those behind its hull of competing phases."]}}